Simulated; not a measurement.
{"formula": "WPt5", "space_group": "P-62m", "property": "orbital make-up of the electronic states", "method": {"name": "r²SCAN, with Löwdin's projections of the states", "program": "our DFT code", "known_error": "In our tests on 61 crystals, our DFT code and VASP agreed within 0.05 eV on a centre and 1 point on a share nine times in ten, but another choice of orbitals often changes a share by 10 to 60% of itself, and typically moves a centre by 0.1 eV, or by 0.3 for an early metal's d and 0.7 for a metal's p."}, "notes": ["Our DFT code projects the states on free atoms' orbitals, made orthogonal by Löwdin's method, and our own script averages over energy, so counts and shares are approximate.", "A shell's centre is the mean energy of the middle 80% of its filled states, over all its element's atoms, and its marks are the means around their 10% and 90% points. Its count includes its share of the bonds, so a formally empty shell has one too.", "Energies are from the Fermi level, and states are counted down to −12 eV, or −17 for W 5d. A shell may have gaps between its marks, so its centre is a mean and needn't be a level. Weight in a distant band can pull a mark far out, and the centre too.", "Densities of states are of both spins, and are converged to about 5%, except beside narrow peaks and in dips. Those at the Fermi level are averaged over about 0.1 eV, so beside a steep edge they take in its tail.", "The rest of the states lies in shells that aren't named, such as most elements' outer s, or in no orbital, as between the atoms. Most metals' empty p shells aren't projected on, so their neighbours' counts and shares take in part of that weight.", "These states are calculated without spin–orbit coupling, which would split Pt 5d and W 5d."], "caution": "The crystal's structure or ground state is in some doubt; see the notes after the results.", "structure": {"cell": {"a": 4.816, "c": 4.56}, "sites": [["W", "1a", 0, 0, 0], ["Pt", "2c", "1/3", "2/3", 0], ["Pt", "3g", 0.3271, 0, 0.5]], "relaxed_in": "r²SCAN", "starting_structure": "a calculated one from the Alexandria database"}, "values": {"filled_shells": {"W 5d": {"electrons_per_atom": 4.7, "centre_eV": -3.69, "lower_mark_eV": -6.8, "upper_mark_eV": -0.7}, "Pt 5d": {"electrons_per_atom": 8.9, "centre_eV": -3.84, "lower_mark_eV": -6.5, "upper_mark_eV": -1.0}}, "states_at_the_fermi_level_per_eV_per_atom": 1.03, "mean_states_per_eV_per_atom_in_ranges_from_the_fermi_level": {"−1.5 to 0 eV": 0.95, "−0.3 to 0 eV": 1.05, "0 to 0.3 eV": 0.97, "0 to 1.5 eV": 0.71}, "shares_at_the_fermi_level_percent": {"Pt 5d": 68, "W 5d": 21, "the rest": 11}, "states_at_the_fermi_level_per_eV_per_atom_of_its_element": {"W 5d": 1.27, "Pt 5d": 0.84}}, "ground_state": {"method": "r²SCAN", "program": "our DFT code", "energy_above_hull_meV_per_atom": 73, "magnetic_order": "none"}, "notes_on_the_results": {"notes": ["Within 1.5 eV of the Fermi level the density of states, per eV and atom and averaged over about 0.1 eV, is highest (1.15) at −1.30 eV. Within 1.5 eV of the Fermi level it is lowest (0.41) at +0.50 eV.", "The remaining notes are on the crystal's structure and ground state.", "Another structure of this formula, one from Alexandria in space group Cmmm, lies 26 meV per atom below the crystal."]}, "run_times": {"this_property": ["Our DFT code, r²SCAN single point with density of states (6 atoms, 648 k-points, 3,840-point k-mesh for the density of states): 57 s on 4 vCPUs (Intel Xeon)."]}}